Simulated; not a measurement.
{"formula": "Li2CuPuCl8", "space_group": "P-1", "property": "effective masses", "method": {"name": "r²SCAN+rVV10 without spin–orbit coupling or phonons, as the bare bands' conductivity masses, averaged over each edge's carriers at 300 K", "program": "The DFT code and BoltzTraP2 26.3.1"}, "notes": ["A carrier's mass is the harmonic mean over directions.", "The distance to the next band is the least at one k-point, among the states within 0.1 eV of the edge.", "The moments are held in their order, which a real crystal may have lost at 300 K. Another order, even of nearly the same energy, can halve or double a heavy mass.", "Values are capped at 50 mₑ. A heavier mass is only rough, and the interpolation's noise can make it far too light.", "In reality an actinide's 5f bands are much changed by spin–orbit coupling and by correlation, which are left out, so the figures for any edge that is made of them are only a rough guide.", "The remaining notes are on the crystal's structure and ground state.", "r²SCAN binds monovalent Cu in halides too weakly against divalent Cu and the metal, by 0.3 to 0.5 eV for each Cu atom in our tests against measurement. So it makes the real CuCl, CuBr and CuI unstable, and halides with less Cu too stable.", "A partly filled 5f shell has several states in r²SCAN, and a calculation can end in one that is up to 0.1 eV per atom above the lowest, with another gap and another ranking of the magnetic orders.", "r²SCAN puts the filled 5f levels of plutonium too high and the empty ones too low, so the real gap may be much wider than r²SCAN's, as it was by 1.5 to 2 eV in our tests of three dioxides.", "r²SCAN+rVV10 can choose the wrong magnetic order, or give one to a crystal that really has none."], "caution": "Some of these results are doubtful; see the notes after them.", "values": {"electron_mass_mₑ": "over 50", "electron_masses_by_direction_mₑ": {"along b": 30, "normal to the ab plane": "over 50", "at 2° from the normal to the bc plane": "over 50"}, "electron_density_of_states_mass_mₑ": 17, "effective_density_of_conduction_states_at_300_K_per_cm3": 1.7e+21, "distance_to_the_next_conduction_band_of_its_spin_eV": 0.15, "hole_mass_mₑ": 9.4, "hole_masses_by_direction_mₑ": {"at 16° from [1−1−1]": 5.9, "at 17° from [1−11]": 8.8, "at 14° from [110]": 28}, "hole_density_of_states_mass_mₑ": 8.9, "effective_density_of_valence_states_at_300_K_per_cm3": 6.7e+20, "distance_to_the_next_valence_band_of_its_spin_eV": 0.0}, "structure": {"cell": {"a": 5.986, "b": 6.282, "c": 7.409, "alpha": 87.27, "beta": 88.38, "gamma": 81.91}, "sites": [["Li", "2i", 0.4766, 0.4729, 0.2324], ["Cu", "1a", 0, 0, 0], ["Pu", "1b", 0, 0, 0.5], ["Cl", "2i", 0.206, 0.1527, 0.768], ["Cl", "2i", 0.2573, 0.1649, 0.2637], ["Cl", "2i", 0.2561, 0.6902, 0.0002], ["Cl", "2i", 0.2606, 0.6374, 0.5071]], "relaxed_in": "r²SCAN+rVV10", "starting_structure": "a calculated one from the Alexandria database"}, "ground_state": {"method": "r²SCAN+rVV10", "program": "dft", "energy_above_hull_meV_per_atom": 60, "magnetic_order": "antiferromagnetic"}, "notes_on_the_results": {"notes": ["Electrons: 30.3 mₑ along b, 370 normal to the ab plane and 3100 at 2° from the normal to the bc plane, with a harmonic mean of 83. Their density-of-states mass, with all bands and valleys, is 16.9 mₑ. At the edge's own wavevector, the next band of its spin lies 0.18 eV higher. Among the states within 0.1 eV of the edge, that vertical distance falls to about 0.15 eV.", "HSE06 puts a band edge in another valley, so the masses may differ from these.", "The gap of these bands, 1.04 eV, is well under HSE06's, 2.34, so their edges may be other states than the real ones, or have other shapes.", "The magnetic cell is twice as large as the crystal's primitive cell. That folds the bands, so the next band can be the same one, brought from another wavevector.", "The remaining notes are on the crystal's structure and ground state.", "The ground state's moments on plutonium are the spins alone, without the orbital moments that spin–orbit coupling brings. The real moments on plutonium, and their order, may be quite different, or they may vanish."], "on_the_method": {"known_error": "We have no test on magnets or on bands as narrow as its electrons' and holes', whose masses depend strongly on the functional, and whose real carriers often hop as small polarons."}}, "run_times": {"this_property": ["r²SCAN+rVV10 single point with band energies, 5 runs (24 atoms, 72 k-points, spin-polarised): from 84 s (bands at 55 k-points) to 10 min (bands at 82 k-points) on 16 vCPUs, summing to 30 min.", "BoltzTraP2, band interpolation and Boltzmann transport (24 atoms, 24 bands, 391 irreducible k-points): 10 s on 4 vCPUs (AMD EPYC).", "Together these used 8.0 vCPU-hours."]}}